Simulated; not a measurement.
{"material": "amorphous Al₉₄Si₆ oxynitride with 28% N", "family": "amorphous high-κ oxides", "design": {"base": "Al", "second": "Si", "second_percent": 6, "third": null, "third_percent": 0, "fourth": null, "fourth_percent": 0, "nitrogen": 28}, "nominal_atomic_percent": {"Al": 40.13, "N": 16.04, "O": 41.26, "Si": 2.56}, "method": "One cell of this glass, which learned potentials quenched from the melt and DFT then relaxed. One cell's values scatter about the glass's. Springs kept the hot anions from pairing. So fast a quench leaves more disorder than a real glass has, and the composition may really crystallise or unmix. VASP then calculated the cells in r²SCAN+rVV10 at one k-point, without spin. A cell counts as relaxed if no force is over 0.15 eV/Å. A learned potential proposes how the ions follow a strain or a field, and directions in which it slides are pinned. That can leave one cell's modulus a fifth too high. The moduli are Voigt's averages, an upper bound. Neighbours are counted within 1.32 times the cation's usual distance to its three nearest anions, and their means are over the cations. The mean bond length averages each kind of bond's median. The formation energy is from the elements' crystals and molecules, whose runs had their own cutoff and k-meshes, with no correction. The electrons' responses are plain r²SCAN's. The spectrum is of independent electrons on a finer mesh, with the empty bands raised by HSE06's shift. Tauc's line is fitted where α is 30,000 to 200,000 per cm, and no gap is given where it ends well below the cells' lowest transitions. The index is at 633 nm, from ε∞ in a finite field, with that spectrum's dispersion.", "check_against_measurements": {"summary": "Against measurements on dense films and bulk glasses of oxides and oxynitrides, this method's mean error, and its root-mean-square error in a change, were: density 1% low and 5% (45 cases); Young's modulus 18% low and 21% (29 cases); index 1% high and 3% (34 cases); dielectric constant κ 3% low and 37% (76 cases); Tauc gap 13% low and 23% (31 cases, and 1 with no value). Over amorphous materials of all sorts, they were 1% high and 2% for 50 bond lengths, and 1% high and 13% for 53 coordination numbers. No formation energy or thermal conductivity was compared.", "properties": {"density": {"bar": "met", "least_change_taken_as_resolved": "12%"}, "Young's modulus": {"bar": "missed, with an error in a change of 21% (23% among films), against a bar of 11% and 64% for predicting no change", "least_change_taken_as_resolved": "26%"}, "refractive index": {"bar": "missed, with an error in a change of 4.1% among films, against a bar of 3.5% and 19% for predicting no change", "least_change_taken_as_resolved": "7%"}, "dielectric constant κ": {"bar": "missed, with an error in a change of 37% (45% among films), against a bar of 15% and 90% for predicting no change", "least_change_taken_as_resolved": "57%"}, "Tauc gap": {"bar": "missed, with an error in a change of 23%, against a bar of 9% and 39% for predicting no change", "least_change_taken_as_resolved": "26%"}, "mean bond length": {"bar": "missed, with an error in a change of 2.7% among films, against a bar of 2% and 22% for predicting no change", "least_change_taken_as_resolved": "4%"}, "mean coordination number": {"bar": "missed, with an error in a change of 13% (15% among films), against a bar of 10% and 69% for predicting no change", "least_change_taken_as_resolved": "17%"}}}, "atoms_in_the_cell": {"Al": 40, "N": 16, "O": 42, "Si": 3}, "density_g_per_cm3": 3.111, "youngs_modulus_gpa": 168.641, "mean_coordination": 4.395, "mean_bond_length_angstrom": 1.828, "formation_energy_ev_per_atom": -2.629, "static_dielectric_constant": 9.413, "refractive_index": 1.788, "tauc_gap_ev": 4.868, "bulk_modulus_gpa": 119.565, "shear_modulus_gpa": 66.661, "electronic_dielectric_constant": 3.13, "hse06_gap_between_levels_at_gamma_ev": 4.207, "failures": [], "structure_from_the_learned_potential": {"cubic_cell_side_angstrom": 10.319, "positions_angstrom": {"Al": [[3.655, 6.117, 8.527], [4.969, 2.559, 1.135], [6.502, 1.52, 4.748], [4.032, 5.395, 5.17], [1.291, 9.853, 0.243], [6.584, 7.208, 10.13], [4.942, 5.259, 1.677], [9.742, 5.321, 6.781], [0.012, 7.387, 1.81], [7.07, 3.83, 6.469], [6.061, 4.092, 3.795], [1.735, 3.355, 3.622], [1.017, 6.721, 9.263], [8.626, 6.202, 4.084], [1.187, 10.04, 5.216], [5.97, 7.454, 3.027], [3.567, 8.875, 9.855], [6.341, 4.748, 9.272], [3.108, 1.525, 8.916], [1.884, 5.268, 1.034], [3.22, 1.458, 5.756], [9.94, 1.582, 8.857], [5.194, 10.307, 7.017], [8.088, 9.338, 3.229], [1.762, 2.393, 0.771], [8.86, 5.252, 0.896], [4.635, 3.625, 7.09], [9.915, 7.819, 6.556], [8.212, 0.547, 6.433], [1.514, 6.309, 4.466], [8.052, 2.063, 0.849], [2.905, 0.582, 2.833], [9.11, 9.041, 0.116], [8.659, 3.059, 3.268], [1.585, 3.811, 8.335], [3.028, 7.623, 2.282], [3.813, 8.633, 5.025], [10.236, 0.292, 2.563], [0.099, 2.442, 6.003], [6.493, 1.636, 8.868]], "N": [[3.4, 9.819, 6.496], [7.413, 10.244, 4.795], [2.383, 10.14, 9.067], [7.461, 7.675, 4.147], [1.453, 0.766, 1.69], [1.221, 2.339, 9.327], [2.793, 7.726, 8.541], [5.414, 3.964, 5.477], [1.58, 3.752, 1.898], [1.454, 6.893, 2.75], [2.233, 5.223, 9.362], [6.162, 3.375, 8.089], [10.104, 6.483, 5.248], [9.416, 9.041, 1.956], [0.405, 3.882, 7.003], [6.354, 1.358, 0.513]], "O": [[6.612, 9.327, 2.215], [8.347, 2.163, 9.416], [6.874, 2.476, 3.365], [3.865, 5.236, 7.032], [4.78, 0.904, 8.521], [3.057, 7.024, 5.227], [10.08, 10.135, 4.27], [3.497, 2.234, 0.204], [4.813, 3.667, 2.542], [0.171, 5.839, 0.417], [5.597, 8.654, 6.044], [10.215, 6.707, 7.9], [7.7, 5.653, 9.958], [7.86, 4.598, 4.004], [9.67, 1.168, 7.136], [3.483, 6.156, 1.315], [6.089, 6.682, 1.451], [8.492, 3.668, 1.513], [2.509, 9.636, 4.067], [5.202, 9.072, 0.099], [0.447, 8.169, 10.303], [10.268, 2.945, 4.231], [4.509, 0.643, 2.092], [3.199, 2.599, 7.338], [1.461, 1.311, 5.879], [2.886, 1.987, 3.983], [0.963, 8.962, 6.68], [8.991, 6.294, 2.333], [2.403, 4.717, 4.572], [8.401, 8.712, 6.56], [5.475, 4.149, 0.342], [8.901, 1.403, 2.289], [4.402, 8.234, 3.32], [6.905, 0.385, 7.59], [5.378, 6.319, 9.076], [5.239, 5.82, 3.64], [8.028, 5.209, 6.771], [7.781, 2.298, 5.833], [7.728, 8.407, 9.755], [2.708, 8.84, 1.057], [5.017, 1.205, 5.632], [9.956, 0.144, 9.893]], "Si": [[2.368, 9.146, 7.66], [5.697, 10.217, 1.204], [7.142, 8.683, 5.478]]}}, "structure_relaxed_by_dft": {"cubic_cell_side_angstrom": 10.321, "positions_angstrom": {"Al": [[3.65, 6.113, 8.534], [4.973, 2.556, 1.142], [6.51, 1.514, 4.751], [4.035, 5.392, 5.171], [1.298, 9.852, 0.246], [6.581, 7.216, 10.136], [4.947, 5.259, 1.683], [9.74, 5.326, 6.783], [0.009, 7.389, 1.808], [7.066, 3.83, 6.472], [6.062, 4.09, 3.798], [1.735, 3.354, 3.621], [1.018, 6.721, 9.266], [8.626, 6.198, 4.086], [1.186, 10.048, 5.217], [5.967, 7.454, 3.028], [3.568, 8.866, 9.85], [6.347, 4.75, 9.279], [3.101, 1.532, 8.918], [1.877, 5.278, 1.051], [3.225, 1.459, 5.752], [9.94, 1.586, 8.856], [5.19, 10.308, 7.022], [8.089, 9.342, 3.232], [1.765, 2.396, 0.77], [8.862, 5.261, 0.9], [4.632, 3.633, 7.095], [9.922, 7.822, 6.561], [8.214, 0.539, 6.436], [1.517, 6.309, 4.472], [8.053, 2.071, 0.844], [2.909, 0.583, 2.836], [9.122, 9.045, 0.11], [8.659, 3.057, 3.267], [1.587, 3.819, 8.338], [3.032, 7.625, 2.284], [3.817, 8.634, 5.027], [10.235, 0.298, 2.555], [0.098, 2.439, 6.008], [6.485, 1.633, 8.864]], "N": [[3.4, 9.823, 6.498], [7.416, 10.24, 4.795], [2.385, 10.141, 9.067], [7.458, 7.669, 4.15], [1.458, 0.765, 1.689], [1.227, 2.335, 9.324], [2.794, 7.722, 8.532], [5.415, 3.972, 5.485], [1.565, 3.75, 1.897], [1.453, 6.891, 2.748], [2.231, 5.227, 9.38], [6.161, 3.378, 8.094], [10.107, 6.486, 5.25], [9.417, 9.04, 1.956], [0.402, 3.885, 7.01], [6.358, 1.347, 0.505]], "O": [[6.612, 9.326, 2.217], [8.347, 2.165, 9.414], [6.874, 2.472, 3.367], [3.857, 5.238, 7.034], [4.775, 0.912, 8.52], [3.06, 7.025, 5.228], [10.09, 10.148, 4.261], [3.502, 2.243, 0.204], [4.813, 3.665, 2.549], [0.167, 5.851, 0.424], [5.596, 8.66, 6.046], [10.219, 6.71, 7.901], [7.705, 5.661, 9.959], [7.86, 4.596, 3.997], [9.673, 1.162, 7.138], [3.484, 6.151, 1.326], [6.093, 6.683, 1.453], [8.499, 3.672, 1.511], [2.517, 9.647, 4.076], [5.204, 9.064, 0.098], [0.456, 8.171, 10.303], [10.267, 2.94, 4.234], [4.511, 0.646, 2.088], [3.199, 2.602, 7.339], [1.465, 1.313, 5.886], [2.888, 1.988, 3.982], [0.968, 8.965, 6.675], [8.99, 6.3, 2.337], [2.407, 4.716, 4.566], [8.41, 8.719, 6.557], [5.497, 4.144, 0.354], [8.899, 1.405, 2.281], [4.404, 8.237, 3.32], [6.902, 0.39, 7.587], [5.374, 6.32, 9.087], [5.234, 5.818, 3.642], [8.024, 5.215, 6.76], [7.774, 2.297, 5.841], [7.729, 8.416, 9.763], [2.717, 8.839, 1.055], [5.019, 1.193, 5.624], [9.97, 0.144, 9.887]], "Si": [[2.374, 9.148, 7.661], [5.701, 10.216, 1.2], [7.142, 8.681, 5.477]]}}, "run_times": ["melt and quench on the learned potential PET-MAD-S 1.6 (with VASP's single points, to correct its pressure), 6 runs (98 to 101 atoms): 5,000 to 6,673 s each on 4 vCPUs (AMD EPYC).", "r²SCAN+rVV10 relaxation in VASP, 6 runs (98 to 101 atoms): 192 to 370 s each on 16 vCPUs (AMD EPYC, Intel Xeon).", "r²SCAN response to a field in VASP, 4 runs (98 to 101 atoms): 537 to 838 s each on 16 vCPUs (AMD EPYC, Intel Xeon).", "r²SCAN+rVV10 force constants in VASP, 4 runs (98 to 101 atoms): 390 to 562 s each on 16 vCPUs (AMD EPYC, Intel Xeon).", "r²SCAN+rVV10 elastic constants in VASP, 6 runs (98 to 101 atoms): 488 to 816 s each on 16 vCPUs (AMD EPYC, Intel Xeon).", "HSE06 levels in VASP, 4 runs (98 to 101 atoms): 85 to 150 s each on 16 vCPUs (AMD EPYC, Intel Xeon).", "r²SCAN optical spectrum in VASP, 4 runs (98 to 101 atoms): 331 to 455 s each on 16 vCPUs (AMD EPYC, Intel Xeon)."]}